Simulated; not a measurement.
{"formula": "BaCo2S3", "space_group": "Cmcm", "property": "Bader charges", "method": {"name": "r²SCAN, with Bader's analysis of the density", "program": "our DFT code", "known_error": "In our tests on over 100 crystals, our DFT code's and VASP's mean charges of an element differed by 0.01 e in the median, and by about 0.3 e at most, in perchlorates, where our DFT code's match a calculation with all the electrons."}, "notes": ["Sites are numbered by element in the order of the structure's list, and are given only where an element's atoms differ by 0.05 e or more.", "A Bader charge is not an oxidation state: in a salt it's usually smaller, and in an alloy it also counts how the atoms share the space.", "Our own script averages the atoms' charges, and gives any maximum of the density on a bond between two like atoms of a non-metal or metalloid to those atoms.", "The remaining notes are on the crystal's structure and ground state.", "r²SCAN's large moments can open a gap in a chalcogenide or pnictide of Fe, Co or Ni that is really a metal, as FeSe is, though a real gap may also be over twice as wide.", "r²SCAN can choose the wrong magnetic order, or give one to a crystal that really has none."], "caution": "The crystal's structure or ground state is in some doubt; see the notes after the results.", "values": {"mean_charges_e": {"Ba": 1.56, "Co": 0.78, "S": -1.04}, "charges_of_unlike_sites_e": {"S1": -0.96, "S2": -1.08}, "mean_basin_volumes_Å3": {"Ba": 27.7, "Co": 11.8, "S": 27.1}}, "structure": {"cell": {"a": 8.892, "b": 11.063, "c": 5.395}, "sites": [["Ba", "4c", 0, 0.1873, 0.25], ["Co", "8e", 0.3411, 0, 0], ["S", "4c", 0, 0.6096, 0.25], ["S", "8g", 0.209, 0.8803, 0.25]], "relaxed_in": "r²SCAN", "starting_structure": "a calculated one from the Alexandria database"}, "ground_state": {"method": "r²SCAN", "program": "our DFT code", "energy_above_hull_meV_per_atom": 55, "magnetic_order": "antiferromagnetic", "kind_of_order_is_decided_in_this_method": false}, "notes_on_the_results": {"notes": ["The remaining notes are on the crystal's structure and ground state.", "The magnetic order is undecided, since the runs disagree on how the lowest states rank.", "In its magnetic order, a distortion strains the crystal by up to 0.3% and shifts atoms by up to 0.05 Å, which is averaged out in the structure that is given."]}, "run_times": {"this_property": ["Our DFT code, r²SCAN single point with Bader charges (24 atoms, 80 k-points, spin-polarised): 53 s on 16 vCPUs (AMD EPYC)."]}}